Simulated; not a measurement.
{"formula": "MoFe2B4", "space_group": "Immm", "property": "shifts of the vibrations at Γ with pressure", "method": {"name": "harmonic modes at Γ, from force constants by displacements in r²SCAN, in cells with 2% less and more volume, with the shape and atoms relaxed, in the same magnetic order", "program": "The DFT code, with our own scripts for the modes and their slopes", "known_error": "In our only test on a metal, Sb, the slope was nearly twice the measured one, while in 14 insulators without moments, half of 62 measured slopes, all under 10 cm⁻¹ per GPa, were met within 0.4."}, "notes": ["A Grüneisen parameter is −d ln ν/d ln V, and a slope is that times the frequency over the bulk modulus, both at zero pressure and 0 K.", "In our tests on 20 non-magnetic metals in r²SCAN, 1.5 times the k-points along each axis changed the highest line's Grüneisen parameter by 3% or less in 18, and by 10 and 14% in the other two.", "The magnetic order lowers the symmetry, and so splits some lines. Their means are given.", "In our tests, two codes' Grüneisen parameters differed by up to 0.15 for lines above 170 cm⁻¹, and mostly by up to 0.4 for those from 90 to 150, and none under 90 was compared.", "The k-points can move a metal's low modes far: in our tests a denser mesh raised one by half in one metal, and made a large imaginary one real in another.", "The remaining notes are on the crystal's structure and ground state.", "r²SCAN puts the magnetic metals Cr, Fe and Co too low in energy beside many of their compounds, so one that has been made can seem unstable, most of all where that element is among its competing phases.", "r²SCAN can give a metal moments that are too large, or that the real one lacks, and can choose the wrong order."], "caution": "Some of these results are doubtful; see the notes after them.", "structure": {"cell": {"a": 2.968, "b": 3.103, "c": 12.72}, "sites": [["Mo", "2a", 0, 0, 0], ["Fe", "4j", 0.5, 0, 0.1842], ["B", "4i", 0, 0, 0.4273], ["B", "4j", 0.5, 0, 0.3504]], "relaxed_in": "r²SCAN", "starting_structure": "a calculated one from the Materials Project"}, "values": {"highest_mode_slope_cm-1_per_GPa": 3.6, "highest_mode_gruneisen_parameter": 1.13, "least_gruneisen_parameter_of_modes_from_50_cm-1": 1.13, "modes": [{"frequency_cm-1": 180, "symmetry": "B2u", "allowed_in": "infrared", "gruneisen_parameter": 1.5, "slope_cm-1_per_GPa": 1.0, "kinetic_energy_and_motion": "Mo 56%, Fe 42%"}, {"frequency_cm-1": 207, "symmetry": "B3u", "allowed_in": "infrared", "gruneisen_parameter": 1.74, "slope_cm-1_per_GPa": 1.4, "kinetic_energy_and_motion": "Fe 50%, Mo 48%"}, {"frequency_cm-1": 225, "symmetry": "B3g", "allowed_in": "Raman", "gruneisen_parameter": 1.59, "slope_cm-1_per_GPa": 1.4, "kinetic_energy_and_motion": "Fe 91%"}, {"frequency_cm-1": 231, "symmetry": "B2g", "allowed_in": "Raman", "gruneisen_parameter": 1.84, "slope_cm-1_per_GPa": 1.6, "kinetic_energy_and_motion": "Fe 97%"}, {"frequency_cm-1": 265, "symmetry": "B1u", "allowed_in": "infrared", "gruneisen_parameter": 1.59, "slope_cm-1_per_GPa": 1.6, "kinetic_energy_and_motion": "Mo 55%, Fe 45%"}, {"frequency_cm-1": 312, "symmetry": "Ag", "allowed_in": "Raman", "gruneisen_parameter": 2.02, "slope_cm-1_per_GPa": 2.4, "kinetic_energy_and_motion": "Fe 99%"}, {"frequency_cm-1": 436, "symmetry": "B3u", "allowed_in": "infrared", "gruneisen_parameter": 1.53, "slope_cm-1_per_GPa": 2.6, "kinetic_energy_and_motion": "B 82%"}, {"frequency_cm-1": 458, "symmetry": "B2g", "allowed_in": "Raman", "gruneisen_parameter": 1.31, "slope_cm-1_per_GPa": 2.3, "kinetic_energy_and_motion": "B 97%"}, {"frequency_cm-1": 459, "symmetry": "B1u", "allowed_in": "infrared", "gruneisen_parameter": 1.88, "slope_cm-1_per_GPa": 3.3, "kinetic_energy_and_motion": "B 83%"}, {"frequency_cm-1": 468, "symmetry": "B2u", "allowed_in": "infrared", "gruneisen_parameter": 1.25, "slope_cm-1_per_GPa": 2.3, "kinetic_energy_and_motion": "B 92%"}, {"frequency_cm-1": 486, "symmetry": "B3g", "allowed_in": "Raman", "gruneisen_parameter": 1.26, "slope_cm-1_per_GPa": 2.4, "kinetic_energy_and_motion": "B 94%"}, {"frequency_cm-1": 555, "symmetry": "B2u", "allowed_in": "infrared", "gruneisen_parameter": 1.77, "slope_cm-1_per_GPa": 3.8, "kinetic_energy_and_motion": "B 89%"}, {"frequency_cm-1": 564, "symmetry": "Ag", "allowed_in": "Raman", "gruneisen_parameter": 1.59, "slope_cm-1_per_GPa": 3.4, "kinetic_energy_and_motion": "B 100%"}, {"frequency_cm-1": 619, "symmetry": "B3g", "allowed_in": "Raman", "gruneisen_parameter": 1.32, "slope_cm-1_per_GPa": 3.2, "kinetic_energy_and_motion": "B 97%"}, {"frequency_cm-1": 659, "symmetry": "B1u", "allowed_in": "infrared", "gruneisen_parameter": 1.22, "slope_cm-1_per_GPa": 3.1, "kinetic_energy_and_motion": "B 100%; stretches B–B"}, {"frequency_cm-1": 732, "symmetry": "Ag", "allowed_in": "Raman", "gruneisen_parameter": 1.35, "slope_cm-1_per_GPa": 3.8, "kinetic_energy_and_motion": "B 99%; stretches B–B"}, {"frequency_cm-1": 783, "symmetry": "B3u", "allowed_in": "infrared", "gruneisen_parameter": 1.26, "slope_cm-1_per_GPa": 3.8, "kinetic_energy_and_motion": "B 99%; stretches B–B"}, {"frequency_cm-1": 825, "symmetry": "B2g", "allowed_in": "Raman", "gruneisen_parameter": 1.13, "slope_cm-1_per_GPa": 3.6, "kinetic_energy_and_motion": "B 100%; stretches B–B"}], "bulk_modulus_GPa": 260, "percent_change_of_axes_for_1_percent_of_volume": {"a": 0.3, "b": 0.35, "c": 0.35}}, "ground_state": {"method": "r²SCAN", "program": "dft", "energy_above_hull_meV_per_atom": 30, "magnetic_order": "antiferromagnetic"}, "notes_on_the_results": {"notes": ["If it's really a metal, free electrons largely hide the infrared lines.", "A separate calculation of its harmonic spectrum, by frozen waves, found no imaginary mode at its own wavevectors.", "The remaining notes are on the crystal's structure and ground state.", "In its magnetic order, a distortion strains the crystal by up to 0.2%, which is averaged out in the structure that is given."]}, "run_times": {"this_property": ["r²SCAN relaxation in a fixed cell, 7 runs (14 atoms, 864 k-points, spin-polarised): from 27 s (1 step) to 92 s (4 steps) on 16 vCPUs, summing to 5.6 min.", "r²SCAN finite-difference Γ-point phonons with their ground state, 3 runs (14 atoms, 864 k-points, spin-polarised): 28 to 32 min each on 16 vCPUs (AMD EPYC), summing to 91 min.", "Together these used 26 vCPU-hours."]}}